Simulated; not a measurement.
{"formula": "HgMnBr4", "space_group": "R-3m", "property": "effective masses", "method": {"name": "r²SCAN+U+rVV10 without spin–orbit coupling or phonons, as the bare bands' conductivity masses, averaged over each edge's carriers at 300 K", "program": "The DFT code and BoltzTraP2 26.3.1", "known_error": "We have no test on magnets, whose masses depend strongly on the functional and the U."}, "notes": ["A carrier's mass is the harmonic mean over directions.", "The distance to the next band is the least at one k-point, among the states within 0.1 eV of the edge.", "A density-of-states mass is that of one band with both spins which would hold as many carriers.", "Spin–orbit coupling on its heavy atoms can change the masses markedly.", "Spin–orbit coupling splits a degenerate valence top, and can make the holes' density-of-states mass lighter.", "The moments are held in their order, which a real crystal may have lost at 300 K. Another order, even of nearly the same energy, can halve or double a heavy mass.", "These masses can depend strongly on the U, and with the same U two codes differed by a quarter in one of our tests. Real carriers in such a crystal may hop as small polarons, which are left out.", "The remaining notes are on the crystal's structure and ground state.", "In our tests on five chlorides and bromides, the gap in r²SCAN with a U was up to 1.5 eV too narrow.", "With spin–orbit coupling a gap in r²SCAN+U+rVV10 is usually too narrow, so it needn't be nearer the real one than the gap without.", "r²SCAN+U+rVV10 can choose the wrong magnetic order, or give one to a crystal that really has none."], "caution": "The crystal's structure or ground state is in some doubt; see the notes after the results.", "values": {"electron_mass_mₑ": 0.49, "electron_masses_by_direction_mₑ": {"in the ab plane": 0.44, "along c": 0.67}, "electron_density_of_states_mass_mₑ": 0.32, "effective_density_of_conduction_states_at_300_K_per_cm3": 4.4e+18, "conduction_bottom_at": "Γ", "distance_to_the_next_conduction_band_of_its_spin_eV": 1.51, "distance_to_the_conduction_bottom_of_the_other_spin_eV": 0.07, "hole_mass_mₑ": 2.3, "hole_masses_by_direction_mₑ": {"in the ab plane": 1.7, "along c": 11}, "hole_density_of_states_mass_mₑ": 3.1, "effective_density_of_valence_states_at_300_K_per_cm3": 1.4e+20, "valence_top_at": "Γ", "distance_to_the_next_valence_band_of_its_spin_eV": 0.0, "distance_to_the_valence_top_of_the_other_spin_eV": 0.13}, "structure": {"cell": {"a": 3.942, "c": 37.706}, "sites": [["Hg", "3a", 0, 0, 0], ["Mn", "3b", 0, 0, 0.5], ["Br", "6c", 0, 0, 0.206], ["Br", "6c", 0, 0, 0.3769]], "relaxed_in": "r²SCAN+U+rVV10 (U = 1.7 eV on Mn)", "starting_structure": "a calculated one, made by putting other elements into a structure from the Materials Project or the Crystallography Open Database and relaxing it with the learned potential PET-OMat"}, "ground_state": {"method": "r²SCAN+U+rVV10", "program": "dft", "energy_above_hull_meV_per_atom": 15, "magnetic_order": "ferromagnetic", "kind_of_order_is_decided_in_this_method": false}, "notes_on_the_results": {"notes": ["Two bands of one spin meet at the valence top, to within 5 meV.", "The remaining notes are on the crystal's structure and ground state.", "The magnetic order is undecided, since the lowest states are too close to rank with confidence."]}, "run_times": {"this_property": ["r²SCAN+U+rVV10 single point with band energies, 5 runs (6 atoms, 338 k-points, spin-polarised): from 7 s (bands at 48 k-points) to 29 s (bands at 320 k-points) on 16 vCPUs, summing to 78 s.", "r²SCAN+U+rVV10 single point with band energies (6 atoms, 338 k-points, bands at 10 k-points, spin-polarised): 25 s on 4 vCPUs (Intel Xeon).", "BoltzTraP2, band interpolation and Boltzmann transport (6 atoms, 8 bands, 543 irreducible k-points): 27 s on 4 vCPUs (AMD EPYC).", "Together these used 24 vCPU-minutes."]}}